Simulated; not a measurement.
{"formula": "HfTi2Te4", "space_group": "C2/m", "property": "relaxed structure and formation energy", "method": {"name": "r²SCAN+rVV10", "program": "dft", "known_error": "On compounds with a large volume per atom in our tests, it missed measured formation enthalpies by 0.06 eV per atom and volumes by 1.7% on average. Its competing phases and elements may have used any of our builds. Put on one zero, their energies agreed within 0.13 meV per atom in nine of ten, but about one magnetic run in fifty ended in another state."}, "notes": ["A learned potential took the relaxation's first steps, and DFT finished it. No distortion of lower symmetry was looked for, except any that an order of spins or orbitals brings, so the crystal may be unstable against one.", "The values with spin–orbit coupling rest on a further run, with no atom moved and the spins started along c. All the others leave it out.", "The hull is built from a list of measured and predicted phases of these elements, in the same method. Most of those were relaxed by a learned potential and then loosely by DFT, which in a few left the potential's cell as it was.", "In our tests the cohesive energies of 22 transition metals missed by 0.4 eV per atom on average, and a compound carries its elements' errors in proportion.", "The states at the Fermi level are averaged over about 0.1 eV.", "A label such as Te1 counts that element's sites, in the structure's order.", "The formation energy is relative to hcp Hf, ω-Ti (lower in r²SCAN+rVV10 than its usual form) and trigonal Te.", "Our list of phases has no other structure of this formula, so none was compared.", "r²SCAN+rVV10 can give a metal moments that are too large, or that the real one lacks, and can choose the wrong order."], "caution": "Some of these results are doubtful; see the notes after them.", "structure": {"cell": {"a": 14.564, "b": 3.927, "c": 7.14, "beta": 119.22}, "sites": [["Hf", "2a", 0, 0, 0], ["Ti", "4i", 0.2459, 0, 0.1984], ["Te", "4i", 0.1119, 0, 0.7647], ["Te", "4i", 0.363, 0, 0.6891]], "relaxed_in": "r²SCAN+rVV10", "before_relaxation": {"source": "a calculated one from the Alexandria database", "space_group": "C2/m", "cell": {"a": 14.695, "b": 3.845, "c": 7.169, "beta": 119}, "sites": [["Hf", "2a", 0, 0, 0], ["Ti", "4i", 0.2464, 0, 0.1901], ["Te", "4i", 0.1091, 0, 0.7608], ["Te", "4i", 0.3603, 0, 0.6831]]}}, "values": {"formation_energy_eV_per_atom": -0.868, "energy_above_hull_meV_per_atom": 27, "cohesive_energy_eV_per_atom": 4.66, "band_gap_eV": 0.0, "states_at_fermi_level_per_eV_per_atom": 0.4, "unenhanced_sommerfeld_coefficient_mJ_per_K2_per_mol_of_atoms": 0.94, "density_g_per_cm3": 7.31, "volume_Å3_per_atom": 25.46, "magnetic_order": "ferromagnetic", "kind_of_order_is_decided_in_this_method": false, "net_moment_μB_per_formula_unit": 1.78, "formation_energy_with_spin_orbit_eV_per_atom": -0.86, "band_gap_with_spin_orbit_eV": 0.0, "states_at_fermi_level_with_spin_orbit_per_eV_per_atom": 0.41, "dimensions_of_bonding": 3, "is_polar": false, "nearest_neighbours_Å": {"Ti–Te": 2.74, "Hf–Te": 2.86}, "neighbours": {"Hf": "6 Te (2 at 2.86 and 4 at 2.90 Å) and 2 Ti at 3.14 Å [HfTe₆ octahedron, angles 85 to 95°]", "Ti": "6 Te at 2.74 to 3.06 Å, 1 Hf at 3.14 Å and 2 Ti at 3.50 Å [TiTe₆ octahedron, uneven bonds, angles 76 to 101°]", "Te1": "3 Ti (1 at 2.74 and 2 at 2.77 Å) and 1 Hf at 2.86 Å", "Te2": "3 Ti (2 at 2.87 and 1 at 3.06 Å) and 2 Hf at 2.90 Å"}, "shortest_distances_of_other_pairs_Å": {"Hf–Hf": 3.93}, "lowest_mixture_of_other_formulas": [{"formula": "HfTe2", "space_group": "P-3m1", "share_of_atoms": 0.429, "formation_energy_eV_per_atom": -0.981, "structure_is_from": "the Materials Project"}, {"formula": "Ti5Te4", "space_group": "I4/m", "share_of_atoms": 0.321, "formation_energy_eV_per_atom": -0.797, "structure_is_from": "the Materials Project"}, {"formula": "Ti3Te4", "space_group": "C2/m", "share_of_atoms": 0.25, "formation_energy_eV_per_atom": -0.875, "structure_is_from": "the Materials Project"}], "energy_above_that_mixture_meV_per_atom": 27}, "notes_on_the_results": {"notes": ["Through its 6 Te, Hf shares faces with 2 Ti, edges with 2 Hf, and corners with 12 Ti. Through its 6 Te, Ti shares a face with 1 Hf, edges with 6 Ti, and corners with 6 Hf.", "The magnetic order is undecided, since the lowest states are too close to rank with confidence."]}, "run_times": {"relaxation_and_ground_state": ["The learned potential PET-MAD, first guess at the structure, which DFT may not use (7 atoms): 20 s on 4 vCPUs (AMD EPYC).", "r²SCAN+rVV10 single point, 2 runs (7 atoms): 12 s (48 k-points, spin-polarised) and 16 s (240 k-points, light settings) on 4 vCPUs (AMD EPYC).", "r²SCAN+rVV10 single point, 20 runs (spin-polarised): from 8 s (7 atoms, 240 k-points, light settings) to 1.8 min (28 atoms, 160 k-points) on 16 vCPUs (AMD EPYC), summing to 10 min.", "r²SCAN+rVV10 relaxation, 3 runs (spin-polarised): from 24 s (7 atoms, 240 k-points, 6 steps) to 93 s (28 atoms, 60 k-points, 5 steps) on 16 vCPUs (AMD EPYC), summing to 3.5 min.", "r²SCAN+rVV10 single point with band energies (7 atoms, 640 k-points, bands at 386 k-points, spin-polarised): 30 s on 16 vCPUs (AMD EPYC).", "r²SCAN+rVV10 single point with density of states (7 atoms, 108 k-points, 864-point k-mesh for the density of states, spin-polarised): 14 s on 16 vCPUs (AMD EPYC).", "r²SCAN+rVV10+SOC single point with density of states (7 atoms, 108 k-points, 864-point k-mesh for the density of states): 57 s on 16 vCPUs (AMD EPYC).", "Together these used 4.2 vCPU-hours."]}}